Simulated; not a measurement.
{"formula": "K4AgMg3F12", "space_group": "Im-3m", "property": "relaxed structure and formation energy", "method": {"name": "r²SCAN", "program": "dft", "known_error": "On oxides and halides in our tests, it missed measured formation enthalpies by 0.07 eV per atom and volumes by 1% on average. Its competing phases and elements may have used any of our builds. Put on one zero, their energies agreed within 0.13 meV per atom in nine of ten, but about one magnetic run in fifty ended in another state."}, "notes": ["A learned potential took the relaxation's first steps, and DFT finished it. No distortion of lower symmetry was looked for, except any that an order of spins or orbitals brings, so the crystal may be unstable against one.", "The hull is built from a list of measured and predicted phases of these elements, in the same method. Most of those were relaxed by a learned potential and then loosely by DFT, which in a few left the potential's cell as it was.", "In our tests the cohesive energies of 22 transition metals missed by 0.4 eV per atom on average, and a compound carries its elements' errors in proportion.", "A label such as F1 counts that element's sites, in the structure's order.", "The formation energy is relative to bcc K, fcc Ag, hcp Mg and F₂ molecules.", "Our list of phases has no other structure of this formula, so none was compared.", "r²SCAN can choose the wrong magnetic order, or give one to a crystal that really has none."], "caution": "Some of these results are doubtful; see the notes after them.", "structure": {"cell": {"a": 8.16}, "sites": [["K", "8c", 0.25, 0.25, 0.25], ["Ag", "2a", 0, 0, 0], ["Mg", "6b", 0, 0.5, 0.5], ["F", "12d", 0.25, 0, 0.5], ["F", "12e", 0.2645, 0, 0]], "relaxed_in": "r²SCAN", "before_relaxation": {"source": "a calculated one from the Alexandria database", "space_group": "Im-3m", "cell": {"a": 8.301}, "sites": [["K", "8c", 0.25, 0.25, 0.25], ["Ag", "2a", 0, 0, 0], ["Mg", "6b", 0, 0.5, 0.5], ["F", "12d", 0.25, 0, 0.5], ["F", "12e", 0.2651, 0, 0]]}}, "values": {"formation_energy_eV_per_atom": -3.159, "energy_above_hull_meV_per_atom": 35, "cohesive_energy_eV_per_atom": 4.26, "band_gap_eV": 0.66, "density_g_per_cm3": 3.45, "volume_Å3_per_atom": 13.58, "magnetic_order": "ferromagnetic", "kind_of_order_is_decided_in_this_method": false, "net_moment_μB_per_formula_unit": 1.0, "dimensions_of_bonding": 3, "is_polar": false, "nearest_neighbours_Å": {"Mg–F": 1.92, "Ag–F": 2.16, "K–F": 2.89}, "neighbours": {"K": "12 F at 2.89 Å [KF₁₂ cuboctahedron]", "Ag": "6 F at 2.16 Å [AgF₆ octahedron]", "Mg": "6 F (2 at 1.92 and 4 at 2.04 Å) [MgF₆ octahedron]", "F1": "2 Mg at 2.04 Å (180° apart) and 4 K at 2.89 Å", "F2": "1 Mg at 1.92 Å, 1 Ag at 2.16 Å and 4 K at 2.89 Å"}, "shortest_distances_of_other_pairs_Å": {"K–Ag": 3.53, "K–Mg": 3.53}, "lowest_mixture_of_other_formulas": [{"formula": "KMgF3", "space_group": "Pm-3m", "share_of_atoms": 0.75, "formation_energy_eV_per_atom": -3.577, "structure_is_from": "the Materials Project"}, {"formula": "KAgF3", "space_group": "Pnma", "share_of_atoms": 0.25, "formation_energy_eV_per_atom": -2.045, "structure_is_from": "the Materials Project"}], "energy_above_that_mixture_meV_per_atom": 35}, "notes_on_the_results": {"notes": ["Another state ties with parallel spins, which are shown by convention.", "Through its 6 F, Ag shares corners with 6 Mg. Through its 6 F, Mg shares corners with 2 Ag and 4 Mg (Mg–F–Mg 180°). That count leaves out K.", "The magnetic order is undecided, since the lowest states are too close to rank with confidence. The spins lie 7.1 Å or more apart and hardly couple, so they would be paramagnetic at all but the lowest temperatures.", "A distortion to a lower symmetry strains the crystal by up to 1.8% and shifts atoms by up to 0.07 Å, which is averaged out in the structure that is given. Before that averaging, Ag has 6 F (2 at 2.05 and 4 at 2.21 Å).", "Whether the band gap is direct is left open, since the calculated cell is nearly 4 copies of a smaller one, whose bands it folds together.", "Without a U, the gap in r²SCAN of a compound with moments on an open d shell can be several times too narrow."]}, "run_times": {"relaxation_and_ground_state": ["The learned potential PET-MAD, first guess at the structure, which DFT may not use (20 atoms): 19 s on 4 vCPUs (Intel Xeon).", "r²SCAN single point, 11 runs (20 atoms): from 6 s (5×5×5 k-mesh, light settings) to 19 s (4×4×4 k-mesh, spin-polarised, light settings) on 4 vCPUs, summing to 2.7 min.", "r²SCAN single point, 7 runs (spin-polarised): from 7 s (20 atoms, 192 k-points) to 50 s (40 atoms, 96 k-points) on 16 vCPUs, summing to 2.7 min.", "r²SCAN relaxation, 2 runs (20 atoms, spin-polarised): 11 s (6×6×6 k-mesh, 4 steps) and 27 s (4×4×4 k-mesh, 8 steps) on 16 vCPUs (Intel Xeon).", "r²SCAN single point with band energies, 2 runs (20 atoms, 192 k-points, spin-polarised): 17 s (bands at 16 k-points) and 23 s (bands at 60 k-points) on 16 vCPUs (Intel Xeon).", "Together these used 76 vCPU-minutes."]}}